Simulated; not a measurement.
{"title": "On amorphous HfOF₂, AlCl(CH₃)₂ hands one Cl to one Hf atom, and leaves with one of the surface's halogen atoms", "sort": "barrier of a ligand exchange", "process": "A model of a step in thermal atomic layer etching. Materials and reagents are varied systematically, so this pair needn't be a known or workable etch.", "equation": "F* + AlCl(CH₃)₂ → Cl* + AlF(CH₃)₂", "notation": "A star marks what is bound to the surface. Each gas is the one written molecule, though some would condense or form dimers, as those of Al and Ga do strongly.", "surface": "amorphous HfOF₂. The reacting atom is one of the top Hf atoms, chosen for its bonds to F. It starts with 6 F as neighbours, of which 1 F is terminal. Only paths that hand the ligand to that atom were searched. A deeper search found a form 0.24 eV lower in r²SCAN+rVV10, from which no path was sought.", "series": [{"series": "On fluorides and fluorinated surfaces, AlCl(CH₃)₂ hands one Cl to a metal atom, and leaves with one of the surface's halogen atoms", "what_changes": "the surface", "here": "amorphous HfOF₂"}, {"series": "On amorphous HfOF₂, a reagent hands one Cl to one Hf atom, and leaves with one of the surface's halogen atoms", "what_changes": "the reagent", "here": "AlCl(CH₃)₂"}, {"series": "On amorphous HfOF₂, a compound of Al hands one Cl to one Hf atom, and leaves with one of the surface's halogen atoms", "what_changes": "the ligands that stay", "here": "AlCl(CH₃)₂"}, {"series": "On amorphous HfOF₂, Al(CH₃)₂L hands one L to one Hf atom, and leaves with one of the surface's halogen atoms", "what_changes": "the ligand L", "here": "Cl"}], "method": {"slab": "The slab is the lowest of 16 melts that were quenched within about 25 ps by the learned potential PET-MAD with D3(BJ). Both its sides were relaxed in r²SCAN+rVV10 before its lowest atoms were held. For this record DFT relaxed all but the 36 held atoms of the slab's 104 (Hf₂₆O₂₆F₅₂), in a periodic cell of 11.80 by 11.80 Å at 90° (1.39 nm²) that is 30 Å high.", "dft": "Plane-wave PAW DFT, with a cutoff of 570 eV (around which the plane waves fade out), the Γ point alone, Gaussian smearing of 0.02 eV and a dipole correction. Each gas is one molecule in a box, at the same cutoff. Structures were converged on r²SCAN+rVV10's own forces, to 0.03 eV/Å unless a doubt says otherwise, by our optimiser, in which a learned potential only chooses the next point. Each energy is then a single point with a search for lower electronic states, magnetic ones included. The values in HSE06-D3(BJ), rev-vdW-DF2, RPBE and ωB97M-V are such single points on r²SCAN+rVV10's structures, and not those methods' own minima or saddles. RPBE has no dispersion term, so can put a state that dispersion binds, as it does a large adsorbed molecule, far too high.", "search": "Paths were searched with the potential PET-MAD (PET-MAD-S 1.6, learned from r²SCAN without spin), with D3(BJ) added. From 15 choices of reacting atoms it relaxed 281 poses with the bonds half made, tried to climb from 56 of them to saddles, and drove the bonds from 20 other starts, and found 20 paths, repeats included. The choices were of these sorts: Al goes to a terminal F of the same Hf atom; Al goes to a bridging F of the same Hf atom; Al goes to a terminal F that isn't bonded to that Hf atom; Al goes to a bridging F that isn't bonded to that Hf atom. 5 of the lowest paths were then tried in the DFT run that gave the path that was first chosen. Each saddle has a negative curvature in DFT, and was followed down on both sides. A lower path, or another reaction altogether, may exist. Any barrier between the gas and the path's start wasn't searched for in DFT. Where a path's products lie above its saddle, it was ranked mostly by their energy in the potential. The potential also searched for deeper bound states, from about 30 starts in which the ligand had already passed. DFT relaxed the deeper bound state itself from a given start, which one of this case's own DFT runs had met and passed over.", "zero_point_terms": "They are harmonic, from the vibrations of 17 atoms at and around the reacting bonds, with all the others held.", "warnings": "The optimiser's points go through the program's interface for dynamics, which can warn of a trajectory's energy whenever the search jumps to an unrelated structure. A real change of electronic state at a given structure shows against its single point, and is then listed as a doubt."}, "known_errors": ["This sort missed our check against the temperatures at which chlorosilanes begin to exchange Cl for F on fluoride powders, which tests only an order. Over 14 cases, the path's highest point over the free reagent in r²SCAN+rVV10 put 16 of 22 like pairs (73%) in the measured order, where the mark was 75% and chance gives 50%. No other reagent or sort of surface was tested. Si(CH₃)₄, which doesn't react, lay above SiCl₄ on 5 of the 5 fluorides that have both values, where the mark was 5 of 6. No single step's measured barrier was found.", "A search with twice the effort and another seed led DFT to a highest saddle or a product over 0.1 eV lower in 8 of 28 repeated cases (by up to 1.19 eV), and to another sort of outcome in 3. On bare oxides alone, it found a lower one in 4 of 7. A finer k-mesh changed 14 cases' energies by 0.003 eV on average (0.4% of their mean size), and by at most 0.01.", "Molecules and crystals passed our check of the changes between like cases, against measured or tabulated enthalpies, which include the vibrations that these energies lack. r²SCAN+rVV10's mean errors, with their shares of the enthalpies' mean size, were 0.17 eV (5%) for 19 sublimations of halides, 0.10 eV (9%) for 13 gaseous dimers and adducts, 0.31 eV (33%) for 9 gas reactions that each exchange two to four F for Cl (half of it from InF₃ alone) and 0.33 eV (35%) for 4 reactions that form gaseous acetylacetonates. In the first two groups its values mostly lie above the enthalpies. On r²SCAN+rVV10's structures the four shares were 4, 8, 50 and 52% in HSE06-D3(BJ); 11, 10, 39 and 46% in rev-vdW-DF2; 43, 42, 41 and 53% in RPBE; 4, 5, 35 and 24% in ωB97M-V.", "Energies are electronic ones, extrapolated to no smearing, with no zero-point, thermal or entropy terms and no spin–orbit coupling. They hold for this slab and coverage, and the slab's size wasn't varied for this case."], "doubts": ["An amorphous surface has many unlike sites, and this is one site of one small model.", "Some of these results are doubtful; see the notes after them."], "reacting_bonds": {"site_and_mechanism": "Al goes to a terminal F of the same Hf atom", "bonds_to_form": ["Cl106–Hf59", "Al105–F48"], "bonds_to_break": ["Al105–Cl106"], "bonds_free_to_break_or_stay": ["F48–Hf59"]}, "outcome": "One saddle was found on the path. This path's largest rise is from the adsorbed complex to the products apart. Off this path, a larger rise is the leaving molecule's desorption (with any later settling of the surface), after the exchange, from the most strongly bound state that was found. ", "values": [{"quantity": "barrier", "definition": "The energy of the saddle less that of the adsorbed complex. The path itself starts 0.58 eV above the latter, and no barrier between those two was calculated.", "eV": {"r²SCAN+rVV10": 0.64, "HSE06-D3(BJ)": 0.71, "rev-vdW-DF2": 0.57, "RPBE": 0.26, "ωB97M-V": 0.65}, "agreement": "The slab's 4 methods with dispersion span 0.14 eV, or 22% of r²SCAN+rVV10's value.", "zero_point_term_to_add_eV": {"r²SCAN+rVV10": 0.0}}, {"quantity": "saddle's energy from the gas", "definition": "The energy of the saddle less that of the reactants apart. It's negative where the saddle lies below the gas's level.", "eV": {"r²SCAN+rVV10": -1.37, "HSE06-D3(BJ)": -1.29, "rev-vdW-DF2": -1.07, "RPBE": -0.2, "ωB97M-V": -1.37}, "agreement": "The slab's 4 methods with dispersion agree on the sign, and span 0.30 eV, or 22% of r²SCAN+rVV10's value. RPBE, without dispersion, has the same sign as r²SCAN+rVV10.", "zero_point_term_to_add_eV": {"r²SCAN+rVV10": 0.05}}, {"quantity": "reverse barrier", "definition": "The energy of the saddle less that of the path's end.", "eV": {"r²SCAN+rVV10": 0.5, "HSE06-D3(BJ)": 0.53, "rev-vdW-DF2": 0.48, "RPBE": 0.47, "ωB97M-V": 0.49}, "agreement": "The slab's 4 methods with dispersion span 0.05 eV, or 10% of r²SCAN+rVV10's value.", "zero_point_term_to_add_eV": {"r²SCAN+rVV10": 0.0}}, {"quantity": "largest rise", "definition": "Each method's own largest rise from one state to a later one, between the reactants and the products, among the path's states that it calculated. In r²SCAN+rVV10 it's from the adsorbed complex to the products apart.", "eV": {"r²SCAN+rVV10": 2.06, "HSE06-D3(BJ)": 2.03, "rev-vdW-DF2": 1.67, "RPBE": 0.76, "ωB97M-V": 2.06}, "agreement": "The slab's 4 methods with dispersion span 0.39 eV, or 19% of r²SCAN+rVV10's value.", "zero_point_term_to_add_eV": {"r²SCAN+rVV10": -0.06}}, {"quantity": "adsorption energy", "definition": "The energy of the adsorbed complex less that of the reactants apart. It's negative where the gas binds. That state is a chemically bound adduct, with Al105–F42 formed. Only places near the reacting sites were searched.", "eV": {"r²SCAN+rVV10": -2.01, "HSE06-D3(BJ)": -2.0, "rev-vdW-DF2": -1.64, "RPBE": -0.46, "ωB97M-V": -2.02}, "agreement": "The slab's 4 methods with dispersion agree on the sign, and span 0.38 eV, or 19% of r²SCAN+rVV10's value. RPBE, without dispersion, has the same sign as r²SCAN+rVV10.", "zero_point_term_to_add_eV": {"r²SCAN+rVV10": 0.05}}, {"quantity": "reaction energy", "definition": "The energy of the products apart less that of the reactants apart. It's negative where the step releases energy. The surface after was relaxed from this path's end, and may not be in its lowest form.", "eV": {"r²SCAN+rVV10": 0.04, "HSE06-D3(BJ)": 0.02, "rev-vdW-DF2": 0.03, "RPBE": 0.09, "ωB97M-V": 0.04}, "agreement": "The slab's 4 methods with dispersion agree on the sign, and span 0.02 eV. RPBE, without dispersion, has the same sign as r²SCAN+rVV10.", "zero_point_term_to_add_eV": {"r²SCAN+rVV10": 0.0}}, {"quantity": "reaction energy before anything leaves", "definition": "The energy of the path's end less that of the reactants apart.", "eV": {"r²SCAN+rVV10": -1.87, "HSE06-D3(BJ)": -1.83, "rev-vdW-DF2": -1.55, "RPBE": -0.67, "ωB97M-V": -1.86}, "agreement": "The slab's 4 methods with dispersion agree on the sign, and span 0.32 eV, or 17% of r²SCAN+rVV10's value. RPBE, without dispersion, has the same sign as r²SCAN+rVV10.", "zero_point_term_to_add_eV": {"r²SCAN+rVV10": 0.05}}, {"quantity": "desorption energy of what leaves", "definition": "The energy of the products apart less that of the path's end. It includes the surface's relaxation afterwards, and no barrier to it was searched for.", "eV": {"r²SCAN+rVV10": 1.92, "HSE06-D3(BJ)": 1.85, "rev-vdW-DF2": 1.58, "RPBE": 0.76, "ωB97M-V": 1.9}, "agreement": "The slab's 4 methods with dispersion agree on the sign, and span 0.34 eV, or 18% of r²SCAN+rVV10's value. RPBE, without dispersion, has the same sign as r²SCAN+rVV10.", "zero_point_term_to_add_eV": {"r²SCAN+rVV10": -0.06}}, {"quantity": "reaction energy once the surface has settled", "definition": "The same equation's energy, with the surface after in the lowest form that was found for the ligand on that atom. It was relaxed by DFT, at a cutoff of 570 eV throughout, and no path to it was calculated. This record's doubts don't cover that form. It counts from the lower form of the starting surface, and not from the path's own. Any moves count from a rebuilt surface, 0.24 eV below the prepared one in r²SCAN+rVV10, in which the Hf atom has moved 2.1 Å and has 6 F and 1 O as neighbours. r²SCAN+rVV10 chose those forms, and in RPBE the path's own starting surface is lower, and in RPBE the path's own product is lower.", "eV": {"r²SCAN+rVV10": 0.03, "rev-vdW-DF2": 0.02, "RPBE": 0.1, "HSE06-D3(BJ)": 0.0, "ωB97M-V": 0.02}, "agreement": "The slab's 4 methods with dispersion span 0.03 eV."}, {"quantity": "energy of the deepest bound state that was found", "definition": "From the reactants apart. DFT relaxed it from a given start. The way into it wasn't calculated. In it the exchange is done, and the molecule that is to leave is still adsorbed. It has the bonds F13–Al105 1.78, F25–Hf59 2.17, F25–Al105 1.75, Hf53–C111 2.56, Hf59–Cl106 2.33, Al105–C107 1.92 and Al105–C111 2.01 Å.", "eV": {"r²SCAN+rVV10": -2.17, "HSE06-D3(BJ)": -2.04, "rev-vdW-DF2": -1.73, "RPBE": -0.52, "ωB97M-V": -2.15}, "agreement": "The slab's 4 methods with dispersion agree on the sign, and span 0.44 eV, or 20% of r²SCAN+rVV10's value. RPBE, without dispersion, has the same sign as r²SCAN+rVV10."}, {"quantity": "rise from that state", "definition": "The energy of the leaving gas and the surface after the step, less that state's. It is the leaving molecule's desorption (with any later settling of the surface), after the exchange, from the most strongly bound state that was found. It matters only if the molecule reaches that state. The other values count from the path's own states.", "eV": {"r²SCAN+rVV10": 2.22, "HSE06-D3(BJ)": 2.07, "rev-vdW-DF2": 1.75, "RPBE": 0.61, "ωB97M-V": 2.19}, "agreement": "The slab's 4 methods with dispersion span 0.47 eV, or 21% of r²SCAN+rVV10's value."}], "rate_constants": {"about": "log₁₀ of rates in s⁻¹ over one saddle at one site, by harmonic transition-state theory. Each takes its method's energies, and r²SCAN+rVV10's quantum vibrations of the atoms that the zero-point terms cover, with those under 50 cm⁻¹ raised to that. The spread is that of the methods with dispersion. It isn't the whole error, since tunnelling, other paths, anharmonic motion and the other atoms' entropy are left out. None is given where a barrier is too low for the theory, or from a molecule that the method binds by under 3kT. They haven't been checked against measurements, and aren't rates of growth or etching.", "tables": [{"of": "From the adsorbed complex over the saddle. The molecule can desorb instead, so this doesn't rank gases by how readily they react. The products lie above this saddle, so the whole step can be far slower.", "rates": [{"celsius": 150, "log10_per_second": {"r²SCAN+rVV10": 4.7, "HSE06-D3(BJ)": 3.9, "rev-vdW-DF2": 5.6, "RPBE": 9.3, "ωB97M-V": 4.7}, "spread_in_decades": 1.7}, {"celsius": 250, "log10_per_second": {"r²SCAN+rVV10": 6.2, "HSE06-D3(BJ)": 5.6, "rev-vdW-DF2": 6.9, "RPBE": 9.9, "ωB97M-V": 6.2}, "spread_in_decades": 1.3}, {"celsius": 350, "log10_per_second": {"r²SCAN+rVV10": 7.2, "HSE06-D3(BJ)": 6.7, "rev-vdW-DF2": 7.8, "RPBE": 10.3, "ωB97M-V": 7.2}, "spread_in_decades": 1.1}]}, {"of": "Backwards from the path's end over the saddle. The molecule can desorb instead, so this doesn't rank gases by how readily they react.", "rates": [{"celsius": 150, "log10_per_second": {"r²SCAN+rVV10": 6.4, "HSE06-D3(BJ)": 6.0, "rev-vdW-DF2": 6.7, "RPBE": 6.8, "ωB97M-V": 6.5}, "spread_in_decades": 0.7}, {"celsius": 250, "log10_per_second": {"r²SCAN+rVV10": 7.5, "HSE06-D3(BJ)": 7.3, "rev-vdW-DF2": 7.8, "RPBE": 7.8, "ωB97M-V": 7.7}, "spread_in_decades": 0.5}, {"celsius": 350, "log10_per_second": {"r²SCAN+rVV10": 8.3, "HSE06-D3(BJ)": 8.1, "rev-vdW-DF2": 8.5, "RPBE": 8.6, "ωB97M-V": 8.4}, "spread_in_decades": 0.4}]}]}, "notes": ["In the potential, 1 of the 20 paths that were found reached the product with no saddle.", "The potential also found a route to the products apart with no saddle, whose top it puts at -0.1 eV, so the gas may be able to leave without crossing this one.", "The bond Al105–F48 is already made at the path's start, so the reagent is chemically bound there, and any barrier to that bond's forming is unknown."], "states": {"about": "All of these are r²SCAN+rVV10's, unless a key names another method. An atom's number is its place in the cell, and a bonded neighbour is any atom within about 1.3 times the sum of the covalent radii, which at a saddle can be a mere contact. Energies count from the surface before the step, with any arriving gas far away. An imaginary wavenumber is from DFT's curvature along a direction that the optimiser's model gave, so its size is a lower limit. A slab's gap and edges are those of the whole thin slab at its k-points, surface states and underside included, so they aren't the material's own. Where a molecule has no bound empty level, its LUMO is a state of its box. The dipole is the whole cell's, and is positive where its positive end is on top.", "in_order": [{"state": "the surface before the step", "is": "a minimum", "lengths_Å": {"F48–Hf59": 1.87}, "bonded_neighbours_Å": {"F48": "Hf59 1.87", "Hf59": "F48 1.87, F14 2.01, F25 2.02, F28 2.05, F40 2.07, F46 2.12"}, "bader_charges_e": {"F48": -0.66, "Hf59": 2.9}, "gap_eV": {"r²SCAN+rVV10": 5.26, "HSE06-D3(BJ)": 6.54}, "band_edges_from_the_vacuum_eV": {"r²SCAN+rVV10": {"highest_filled": -8.98, "lowest_empty": -3.72}, "HSE06-D3(BJ)": {"highest_filled": -9.8, "lowest_empty": -3.26}}, "dipole_e_Å": -0.28}, {"state": "the arriving gas", "is": "a molecule of AlC₂H₆Cl", "lengths_Å": {"Al105–Cl106": 2.11}, "bonded_neighbours_Å": {"Al105": "C111 1.94, C107 1.94, Cl106 2.11", "Cl106": "Al105 2.11"}, "bader_charges_e": {"Al105": 2.36, "Cl106": -0.85}, "homo_lumo_gap_eV": {"r²SCAN+rVV10": 5.82, "HSE06-D3(BJ)": 6.49}}, {"state": "the adsorbed complex", "is": "a minimum off the path, the lowest that was found with the gas whole, which may lie at another site", "energy_eV": -2.01, "lengths_Å": {"Al105–Cl106": 2.42, "Al105–F42": 1.82, "Cl106–Hf53": 2.6}, "bonded_neighbours_Å": {"F42": "Al105 1.82, Hf60 2.12", "Hf53": "O104 1.98, O90 2.01, O89 2.06, O103 2.16, F13 2.04, Cl106 2.60", "Al105": "F42 1.82, C107 1.93, C111 1.94, Cl106 2.42", "Cl106": "Al105 2.42, Hf53 2.60"}, "bader_charges_e": {"F42": -0.85, "Hf53": 2.72, "Al105": 2.42, "Cl106": -0.78, "sum over the atoms from the gas": 0.15}, "gap_eV": {"r²SCAN+rVV10": 3.48, "HSE06-D3(BJ)": 4.57}, "dipole_e_Å": -0.11, "other_bonds_since_the_reactants": "F13–Hf75, F42–Al105 and Hf53–Cl106 formed"}, {"state": "the path's start", "is": "a minimum", "energy_eV": -1.43, "lengths_Å": {"Cl106–Hf59": 2.53, "Al105–F48": 1.82, "Al105–Cl106": 2.36, "F48–Hf59": 2.08}}, {"state": "the saddle", "is": "a saddle", "energy_eV": -1.37, "lengths_Å": {"Cl106–Hf59": 2.45, "Al105–F48": 1.78, "Al105–Cl106": 2.52, "F48–Hf59": 2.11}, "angles_deg": {"Al105–Cl106–Hf59": 85, "F48–Hf59–Cl106": 76, "Cl106–Al105–F48": 80, "Hf59–F48–Al105": 119}, "imaginary_wavenumber_per_cm": 33, "bonded_neighbours_Å": {"F48": "Al105 1.78, Hf59 2.11", "Hf59": "F14 2.05, F46 2.06, F25 2.07, F28 2.10, F40 2.10, F48 2.11, Cl106 2.45", "Al105": "F48 1.78, C111 1.93, C107 1.93, Cl106 2.52", "Cl106": "Hf59 2.45, Al105 2.52"}, "bader_charges_e": {"F48": -0.84, "Hf59": 2.88, "Al105": 2.42, "Cl106": -0.7}, "gap_eV": {"r²SCAN+rVV10": 3.76, "HSE06-D3(BJ)": 4.86}, "dipole_e_Å": 0.11}, {"state": "the path's end", "is": "a minimum", "energy_eV": -1.87, "lengths_Å": {"Cl106–Hf59": 2.33, "Al105–F48": 1.79, "Al105–Cl106": 3.97, "F48–Hf59": 2.11}, "bonded_neighbours_Å": {"F48": "Al105 1.79, Hf59 2.11", "Hf59": "F14 2.08, F25 2.08, F48 2.11, F28 2.11, F46 2.13, F40 2.15, Cl106 2.33", "Al105": "F48 1.79, F13 1.86, C111 1.93, C107 1.93", "Cl106": "Hf59 2.33"}, "bader_charges_e": {"F48": -0.85, "Hf59": 2.84, "Al105": 2.46, "Cl106": -0.6}, "gap_eV": {"r²SCAN+rVV10": 3.7, "HSE06-D3(BJ)": 4.85}, "dipole_e_Å": -0.1, "other_bonds_since_the_reactants": "F13–Al105 formed"}, {"state": "the surface after the step", "is": "a minimum", "lengths_Å": {"Cl106–Hf59": 2.3}, "bonded_neighbours_Å": {"Hf59": "F14 2.01, F25 2.02, F28 2.05, F40 2.06, F46 2.12, Cl106 2.30", "Cl106": "Hf59 2.30"}, "bader_charges_e": {"Hf59": 2.82, "Cl106": -0.58}, "gap_eV": {"r²SCAN+rVV10": 5.23, "HSE06-D3(BJ)": 6.5}, "band_edges_from_the_vacuum_eV": {"r²SCAN+rVV10": {"highest_filled": -8.92, "lowest_empty": -3.69}, "HSE06-D3(BJ)": {"highest_filled": -9.73, "lowest_empty": -3.23}}, "dipole_e_Å": -0.23}, {"state": "the leaving gas", "is": "a molecule of AlC₂H₆F", "lengths_Å": {"Al105–F48": 1.66}, "bonded_neighbours_Å": {"F48": "Al105 1.66", "Al105": "F48 1.66, C107 1.94, C111 1.94"}, "bader_charges_e": {"F48": -0.89, "Al105": 2.41}, "homo_lumo_gap_eV": {"r²SCAN+rVV10": 6.15, "HSE06-D3(BJ)": 6.7}}]}, "structures": {"about": "Positions in Å of the reacting groups and the atoms that hold them, with the vacuum along +z. The minima and saddles are r²SCAN+rVV10's. The slab is periodic in its plane, so two bonded atoms may be printed a cell apart.", "the path's start": "F13 -8.02 10.26 16.19; F14 -1.87 12.42 15.21; F25 -4.30 9.37 15.64; F28 -4.60 12.72 15.05; F40 -1.79 9.98 16.17; F46 -3.09 10.43 13.93; F48 -5.08 11.22 17.07; Hf59 -3.41 11.22 15.83; Al105 -5.01 12.28 18.55; Cl106 -2.71 12.28 18.01; C107 -5.73 14.01 18.09; H108 -6.78 13.93 17.79; H109 -5.70 14.71 18.93; H110 -5.20 14.50 17.26; C111 -5.27 11.20 20.13; H112 -6.33 10.98 20.28; H113 -4.74 10.25 20.08; H114 -4.93 11.72 21.03", "the saddle": "F13 -8.05 10.27 16.23; F14 -1.89 12.45 15.30; F25 -4.17 9.28 15.62; F28 -4.50 12.92 15.02; F40 -1.79 10.06 16.12; F46 -3.12 10.44 13.85; F48 -5.51 11.15 16.29; Hf59 -3.48 11.23 15.72; Al105 -5.96 11.49 17.98; Cl106 -3.46 11.79 18.10; C107 -6.69 13.28 18.11; H108 -7.77 13.28 17.94; H109 -6.52 13.72 19.10; H110 -6.24 13.95 17.38; C111 -6.22 9.88 19.01; H112 -7.28 9.60 19.04; H113 -5.68 9.03 18.58; H114 -5.89 9.99 20.04", "the path's end": "F13 -7.87 10.19 16.32; F14 -1.87 12.41 15.25; F25 -4.25 9.33 15.68; F28 -4.52 12.90 15.03; F40 -1.78 9.97 16.06; F46 -3.13 10.44 13.91; F48 -5.49 11.26 16.53; Hf59 -3.49 11.25 15.85; Al105 -6.89 11.10 17.62; Cl106 -3.01 11.83 18.06; C107 -7.80 12.80 17.77; H108 -8.75 12.70 18.30; H109 -7.20 13.54 18.31; H110 -8.02 13.23 16.79; C111 -6.46 9.77 18.96; H112 -7.34 9.48 19.55; H113 -6.06 8.85 18.52; H114 -5.72 10.14 19.66", "the deeper bound state": "F13 3.69 -0.71 15.66; F14 9.91 0.62 15.26; F25 6.26 -0.57 16.55; F28 7.26 1.07 15.04; F40 10.02 -1.83 16.08; F46 8.68 -1.36 13.92; F48 7.54 -2.47 15.68; Hf53 3.73 -2.57 14.60; Hf56 7.52 -3.10 13.61; Hf59 8.31 -0.55 15.85; Al105 4.68 -1.09 17.10; Cl106 8.74 0.01 18.07; C107 4.09 -0.24 18.71; H108 3.09 -0.58 19.00; H109 4.76 -0.43 19.55; H110 4.03 0.85 18.59; C111 4.67 -3.09 16.93; H112 5.17 -3.75 16.21; H113 5.34 -3.20 17.79; H114 3.75 -3.60 17.25"}, "notes_on_the_results": {"doubts": ["The path's start lies 0.58 eV above the adsorbed complex. No path up to it was converged, so a higher saddle may lie there.", "Another proposed path, which might be lower, came to nothing in DFT. The path has a hump, at which no saddle was found.", "At the saddle none of the step's own bonds is clearly forming or breaking: each is either well beyond a bond's length or little changed by the unstable mode, in which Al105 moves most. So it's either a very loose saddle or that of another motion on the way, such as a group's turning. Values that rest on it are this path's, and a better path may lie lower.", "In the adsorbed complex, from which the barrier counts, the gas is bonded to F42 and Hf53 and not to the reacting site. In r²SCAN+rVV10 0.58 eV of that value is its move from there to the path's start."]}, "run_times": ["search for a molecule's low forms with the learned potential OrbMol-v2, 2 runs (10 atoms): 18 to 21 s each on 8 vCPUs (AMD EPYC).", "search for the step's paths with the learned potential PET-MAD and D3(BJ) (114 atoms): 7,851 s on 16 vCPUs (AMD EPYC).", "r²SCAN+rVV10 relaxation, with the learned potential PET-MAD choosing the steps, 20 runs (104 to 114 atoms): 48 to 410 s each on 16 vCPUs (AMD EPYC, AMD EPYC 9755, Intel Xeon, Intel Xeon 6975P-C, Intel Xeon Platinum 8375C).", "r²SCAN+rVV10 single point, with a search for lower electronic states, 28 runs (104 to 114 atoms): 112 to 455 s each on 16 vCPUs (AMD EPYC, AMD EPYC 9755, Intel Xeon, Intel Xeon 6975P-C).", "r²SCAN+rVV10 relaxation of a molecule in the DFT code, with the learned potential PET-MAD choosing the steps, 3 runs (10 atoms): 19 to 105 s each on 8 vCPUs (AMD EPYC, Intel Xeon).", "r²SCAN+rVV10 single point of a molecule in the DFT code, with a search for lower electronic states, 5 runs (10 atoms): 26 to 510 s each on 8 vCPUs (AMD EPYC, Intel Xeon).", "r²SCAN+rVV10 search for saddles and their ends in the DFT code, with the learned potential PET-MAD choosing the steps (114 atoms): 12,339 s on 16 vCPUs (AMD EPYC).", "rev-vdW-DF2 single point of a molecule in the DFT code, with a search for lower electronic states, 4 runs (10 atoms): 18 to 37 s each on 8 vCPUs (AMD EPYC, AMD EPYC 9755).", "RPBE single point of a molecule in the DFT code, with a search for lower electronic states, 4 runs (10 atoms): 11 to 16 s each on 8 vCPUs (AMD EPYC, AMD EPYC 9755).", "HSE06-D3(BJ) single point of a molecule in the DFT code, with a search for lower electronic states, 4 runs (10 atoms): 29 to 129 s each on 8 vCPUs (AMD EPYC, Intel Xeon).", "ωB97M-V single point of a molecule in the DFT code, with a search for lower electronic states, 2 runs (10 atoms): 50 to 248 s each on 8 vCPUs (AMD EPYC, Intel Xeon).", "rev-vdW-DF2 single point, with a search for lower electronic states, 4 runs (104 to 114 atoms): 63 to 138 s each on 16 vCPUs (AMD EPYC, AMD EPYC 9755, Intel Xeon 6975P-C).", "RPBE single point, with a search for lower electronic states, 4 runs (104 to 114 atoms): 106 to 129 s each on 16 vCPUs (AMD EPYC 9755, Intel Xeon).", "HSE06-D3(BJ) single point, with a search for lower electronic states, 4 runs (104 to 114 atoms): 24 to 29 s each on one H100.", "ωB97M-V single point, with a search for lower electronic states, 4 runs (104 to 114 atoms): 55 to 67 s each on one H100.", "rev-vdW-DF2 single points on 5 structures in the DFT code, with a search for lower electronic states (114 atoms): 435 s on 16 vCPUs (AMD EPYC).", "RPBE single points on 5 structures in the DFT code, with a search for lower electronic states (114 atoms): 408 s on 16 vCPUs (AMD EPYC).", "HSE06-D3(BJ) single points on 5 structures in the DFT code, with a search for lower electronic states (114 atoms): 164 s on one H100.", "ωB97M-V single points on 5 structures in the DFT code, with a search for lower electronic states (114 atoms): 328 s on one H100.", "r²SCAN+rVV10 force constants by finite differences in the DFT code, 11 runs (104 to 114 atoms): 589 to 4,428 s each on 16 vCPUs (AMD EPYC, AMD EPYC 9755, Intel Xeon).", "r²SCAN+rVV10 force constants by finite differences in the DFT code, 2 runs (10 atoms): 241 to 366 s each on 8 vCPUs (AMD EPYC, AMD EPYC 9755).", "search for bound states with the learned potential PET-MAD and D3(BJ), 2 runs (114 atoms): 319 to 357 s each on 16 vCPUs (AMD EPYC).", "r²SCAN+rVV10 search for a saddle and its ends in the DFT code, with the learned potential PET-MAD choosing the steps (114 atoms): 696 s on 16 vCPUs (AMD EPYC).", "rev-vdW-DF2 single points on 3 structures in the DFT code, with a search for lower electronic states (114 atoms): 388 s on 16 vCPUs (AMD EPYC 9755).", "RPBE single points on 3 structures in the DFT code, with a search for lower electronic states (114 atoms): 263 s on 16 vCPUs (Intel Xeon 6975P-C).", "HSE06-D3(BJ) single points on 3 structures in the DFT code, with a search for lower electronic states (114 atoms): 72 s on one H100.", "ωB97M-V single points on 3 structures in the DFT code, with a search for lower electronic states (114 atoms): 183 s on one H100.", "search for low forms with the learned potential PET-MAD and D3(BJ), 3 runs (99 to 104 atoms): 756 to 4,129 s each on 16 vCPUs (AMD EPYC).", "search for low forms with the learned potential PET-MAD and D3(BJ) (104 atoms): 1,740 s on 32 vCPUs (AMD EPYC).", "r²SCAN+rVV10 relaxation of a molecule in the DFT code, with the learned potential OrbMol-v2 choosing the steps, 2 runs (10 atoms): 19 to 28 s each on 16 vCPUs (AMD EPYC).", "a run of the DFT code that needed more memory, 2 runs (10 atoms): 33 to 49 s each on 8 vCPUs (AMD EPYC).", "ωB97M-V single point of a molecule in the DFT code, with a search for lower electronic states, 2 runs (10 atoms): 17 to 19 s each on one H200."]}